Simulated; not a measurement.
{"formula": "Pm2ScRhO6", "space_group": "P2_1/c", "property": "band gap", "method": {"name": "HSE06, without phonons or spin–orbit coupling", "program": "our DFT code", "known_error": "In our tests on 13 compounds of Ru, Rh or Os without moments, to which it gave under 2.3 eV, HSE06's gap was always wider than the measured one, by 0.35 eV on average."}, "notes": ["If this gap lies between the filled and the empty d levels of Rh, excitations within that shell can absorb light far below it.", "Real 4f levels can lie within the gap, and absorb light below it.", "Coordinates of k are in the reciprocal axes of the conventional cell.", "The remaining notes are on the crystal's structure and ground state.", "Pm is calculated as trivalent, with its 4f electrons held in the core, so their moment and levels are left out. Its PAW file is pslibrary's, regenerated with an added f projector that was set by agreement with VASP."], "structure": {"cell": {"a": 5.464, "b": 5.761, "c": 9.496, "beta": 124.18}, "sites": [["Pm", "4e", 0.2695, 0.0648, 0.7506], ["Sc", "2a", 0, 0, 0], ["Rh", "2d", 0.5, 0, 0.5], ["O", "4e", 0.1458, 0.0363, 0.2527], ["O", "4e", 0.2517, 0.7003, 0.0546], ["O", "4e", 0.3605, 0.2001, 0.0534]], "relaxed_in": "r²SCAN", "starting_structure": "a calculated one from the Alexandria database"}, "values": {"band_gap_eV": 3.62, "gap_type": "indirect", "valence_top_at": "zone-boundary point k = (0.5, 0.5, −0.5)", "conduction_bottom_at": "Γ", "least_direct_gap_eV": 3.68, "least_direct_gap_at": "Γ"}, "ground_state": {"method": "r²SCAN", "program": "our DFT code", "energy_above_hull_meV_per_atom": 2, "band_gap_eV": 2.1, "magnetic_order_without_4f_moments": "none"}, "run_times": {"this_property": ["Our DFT code, HSE06 single point with band energies (20 atoms, 40 k-points, bands at 5 k-points): 2.5 min on 16 vCPUs (AMD EPYC)."]}}